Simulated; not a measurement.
{"formula": "LiSbBr6", "space_group": "C2/m", "property": "refractive index and optical absorption", "method": {"name": "r²SCAN+rVV10 by independent particles, moved to HSE06's gap, without excitons, local fields, phonons or spin–orbit coupling", "program": "dft", "known_error": "In our tests on 54 crystals with direct gaps over 1.2 eV, it missed the refractive index measured below the gap by 3% on average, while Abbe numbers were about a quarter too high, and absorption near the edge was often only half the measured."}, "notes": ["Local fields would lower the index and the absorption most for light polarised perpendicular to its chains. If p, d or f levels of Sb form a band edge, spin–orbit coupling mixes them, which can brighten a weak or forbidden transition, though not one that parity forbids, and can shrink the spread between polarisations.", "The onsets share the error of HSE06's gap. In our tests on 31 oxides and halides of Zn, Cd, Ga, In, Ge, Sn or Sb, HSE06's gap was nearly always narrower than the measured one, by 0.55 eV on average."], "caution": "Some of these results are doubtful; see the notes after them.", "structure": {"cell": {"a": 8.462, "b": 13.144, "c": 6.679, "beta": 129.51}, "sites": [["Li", "2a", 0, 0, 0], ["Sb", "2c", 0, 0, 0.5], ["Br", "4i", 0.3169, 0, 0.5252], ["Br", "8j", 0.1593, 0.1364, 0.8576]], "relaxed_in": "r²SCAN+rVV10", "starting_structure": "a calculated one from the Alexandria database"}, "values": {"refractive_index_at_long_wavelengths": 1.99, "electronic_permittivity": 3.95, "refractive_index_at_589_nm": 2.28, "refractive_index_at_589_nm_by_polarisation": {"nearly perpendicular to the ab plane": 2.13, "at 4° from a": 2.26, "along b": 2.46}, "birefringence_at_long_wavelengths": 0.112, "birefringence_at_589_nm": 0.328, "abbe_number": null, "onset_of_direct_absorption_at_1_per_μm_eV": 1.96, "onset_above_band_gap_eV": 0.42, "onset_of_direct_absorption_at_10_per_μm_eV": 2.49, "direct_absorption_at_589_nm_per_μm": 3.4, "efficiency_of_an_ideal_solar_cell_0.5_μm_thick_by_direct_absorption_percent": 19.3}, "ground_state": {"method": "r²SCAN+rVV10", "program": "dft", "energy_above_hull_meV_per_atom": 36, "magnetic_order": "none"}, "notes_on_the_results": {"notes": ["Every transition is moved up by 0.69 eV, which makes the least direct gap 1.62 eV, as in HSE06. The band gap in HSE06 is 1.54 eV, and without phonons nothing is absorbed between the two.", "The transition across r²SCAN+rVV10's least direct gap, at Γ, is forbidden or nearly so: its Kane energy 2|p|²/m is under 0.01 eV. The first transition at that point whose mean Kane energy is 1 eV or more lies 0.38 eV higher.", "Direct absorption that is under 1 per μm, but can still matter in a thick piece, begins at the least direct gap of 1.62 eV.", "Some polarisation reaches 1 per μm at 1.86 eV, and at 2.27 eV all of them do, a spread of 0.41 eV. The first polarisation lies along b and the last along c, 90° apart.", "Up to 9 eV, the mean ε₂, smoothed by 0.1 eV, has peaks of 2.6 at 2.8 eV and 6.2 at 6.6 eV.", "Light of 589 nm lies above the direct gap, so the index there is the real part of a complex one, which we haven't tested and which can change fast with the wavelength. The mean index rises by 0.1173 from 656 to 486 nm, for an Abbe number of 10.9, which doesn't count, since the crystal absorbs at or near those wavelengths.", "Sunlight (AM1.5G) offers 27.7 mA/cm² above the band gap of 1.54 eV, of which a film 500 nm thick on a mirror, with no reflection at its front, absorbs 17.1 by direct transitions. With only the radiative loss of a perfect absorber with that gap, a film's efficiency would be 19.3%.", "Spin–orbit coupling, which is left out, narrows the least direct gap by 0.05 eV, and may move the onsets by as much.", "The remaining notes are on the crystal's structure and ground state.", "At its size, the gap in r²SCAN+rVV10 is typically 20 to 40% too narrow, by our tests, and can be under half the real one."]}, "run_times": {"this_property": ["HSE06 single point with band energies (8 atoms, 60 k-points, bands at 4 k-points): 15 s on 16 vCPUs (Intel Xeon).", "r²SCAN+rVV10 single point with independent-particle optics (8 atoms, 150 k-points, 80 bands, k·p interpolation between the k-points): 66 s on 4 vCPUs (Intel Xeon).", "r²SCAN+rVV10 single point with independent-particle optics (8 atoms, 150 k-points, 1 k-point for the optics, 15 empty bands): 45 s on 4 vCPUs (Intel Xeon).", "Together these used 11 vCPU-minutes."]}}